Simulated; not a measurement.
{"formula": "Ba3Ge4", "space_group": "P4_2/mnm", "property": "band gap", "method": {"name": "HSE06, without phonons or spin–orbit coupling, but for the values that name the coupling", "program": "dft", "known_error": "In our tests on 27 semiconductors to which it gave under 1 eV, HSE06 missed the measured gap by 0.2 eV on average."}, "notes": ["HSE06's band edges were sought on its k-mesh, at points where the ground state's bands lie at or near their edges, and where its own levels pointed to a narrower gap. So a place that symmetry doesn't fix is usually taken from those bands, and is only rough.", "The change that spin–orbit coupling makes to the gap is from HSE06 made self-consistent with it.", "Coordinates of k are in the reciprocal axes of the conventional cell."], "values": {"band_gap_eV": 0.32, "gap_type": "indirect", "valence_top_at": "Z", "conduction_bottom_at": "Γ", "least_direct_gap_eV": 0.37, "least_direct_gap_at": "near k = (0, 0, 0.11)", "band_gap_with_spin_orbit_eV": 0.31, "least_direct_gap_with_spin_orbit_eV": 0.36}, "structure": {"cell": {"a": 8.642, "c": 12.122}, "sites": [["Ba", "4d", 0, 0.5, 0.25], ["Ba", "4e", 0, 0, 0.1698], ["Ba", "4f", 0.3385, 0.3385, 0], ["Ge", "8i", 0.0921, 0.698, 0], ["Ge", "8j", 0.1984, 0.1984, 0.3505]], "relaxed_in": "r²SCAN", "starting_structure": "a calculated one from the Materials Project"}, "ground_state": {"method": "r²SCAN", "program": "dft", "energy_above_hull_meV_per_atom": 0, "band_gap_eV": 0.14, "magnetic_order": "none"}, "notes_on_the_results": {"notes": ["At their nearest, the two edges' k-points lie 0.26 Å⁻¹ apart."]}, "run_times": {"this_property": ["HSE06 single point with band energies, 3 runs (28 atoms, 3×3×3 k-mesh): from 61 s (bands at 5 k-points) to 64 s (bands at 8 k-points) on 32 vCPUs (AMD EPYC), summing to 3.1 min.", "HSE06 single point with band energies, 3 runs (28 atoms, 4 k-points): from 30 s (bands at 3 k-points) to 40 s (bands at 5 k-points) on 16 vCPUs (AMD EPYC), summing to 1.8 min.", "r²SCAN+SOC single point with band energies (28 atoms, 18 k-points, with a search for the band edges over many further k-points): 43 s on 16 vCPUs (AMD EPYC).", "HSE06+SOC single point with band energies, 3 runs (28 atoms, 4 k-points): from 3.0 min (bands at 2 k-points) to 7.3 min (bands at 6 k-points) on 16 vCPUs (AMD EPYC), summing to 17 min.", "Together these used 6.9 vCPU-hours."]}}